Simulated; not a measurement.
{"series": "GaN with 12 Ca on cation sites and 6 X on cation sites, in a cell of 48 formula units, stress-free", "what_changes": "the element X", "about": "These values are gathered from the members' own records, and the series may have further members that aren't given here. A pair of members is compared in the methods that have both. The methods disagree on it if two put it in opposite orders, each by more than any stated margin, and it's otherwise too close to tell if one is within that margin. Signs are counted likewise. A percentage is null where the mean size is within the margin. Agreement between methods doesn't show that they're right.", "quantities": [{"quantity": "the rock salt phase's energy over the wurtzite phase's, in meV per formula unit", "methods_and_checks": ["DFT, from structures that the learned potential PET-MAD proposed. Each semilocal functional has its own relaxations, and any other method is a single point on those of r²SCAN+rVV10. Rock salt's cations are always quasi-random. The nearest checks against measurements follow, for r²SCAN+rVV10. The dopant's share past which rock salt is lower than wurtzite, against where it first appears in films: 33% off on 4 values (mark 25%). This missed our marks. It's 49% against 35 to 40% in AlScN, 37% against 58% in ZnMgO, and 19% against 30% in AlCrN."], "members": [{"member": "Nb", "note": "Its own record lists a doubt. In r²SCAN, the rock salt phase distorted past our own limit of 0.40 Å rms.", "r²SCAN+rVV10": 274.3, "PBEsol": 256.3, "LDA": 245.8, "HSE06": 329.1}, {"member": "Ta", "note": "Its own record lists a doubt. In r²SCAN, the rock salt phase distorted past our own limit of 0.40 Å rms.", "r²SCAN+rVV10": 261.8, "PBEsol": 245.6, "LDA": 237.4, "HSE06": 315.2}], "agreement": {"margin": 2.0, "all methods": {"on_each_member's_sign": {"agree": 2, "disagree": 0}, "on_each_pair's_order": {"agree": 1, "disagree": 0}}, "PBEsol against r²SCAN+rVV10": {"on_each_member's_sign": {"agree": 2, "disagree": 0}, "on_each_pair's_order": {"agree": 1, "disagree": 0}, "mean_difference": -17.1, "mean_absolute_difference_as_percent_of_the_mean_size": 6.4, "mean_absolute_difference_in_changes_between_members_as_percent_of_their_mean_size": 14.4}, "LDA against r²SCAN+rVV10": {"on_each_member's_sign": {"agree": 2, "disagree": 0}, "on_each_pair's_order": {"agree": 1, "disagree": 0}, "mean_difference": -26.5, "mean_absolute_difference_as_percent_of_the_mean_size": 9.9, "mean_absolute_difference_in_changes_between_members_as_percent_of_their_mean_size": 32.8}, "HSE06 against r²SCAN+rVV10": {"on_each_member's_sign": {"agree": 2, "disagree": 0}, "on_each_pair's_order": {"agree": 1, "disagree": 0}, "mean_difference": 54.1, "mean_absolute_difference_as_percent_of_the_mean_size": 20.2, "mean_absolute_difference_in_changes_between_members_as_percent_of_their_mean_size": 11.2}}}, {"quantity": "the wurtzite phase's gap, in eV", "methods_and_checks": ["DFT, from structures that the learned potential PET-MAD proposed. Each semilocal functional has its own relaxations, and any other method is a single point on those of r²SCAN+rVV10. The gap counts a defect's level. The nearest checks against measurements follow. The HSE06 gap, against AlScN, AlBN, AlYN and ZnMgO films: 12% off on 13 values (mark 10%); the changes are 39% off; 7 of 8 go the right way. This missed our marks."], "members": [{"member": "Nb", "r²SCAN+rVV10": 1.57, "r²SCAN": 1.59, "PBEsol": 1.22, "LDA": 1.25, "HSE06": 2.35}, {"member": "Ta", "r²SCAN+rVV10": 1.51, "r²SCAN": 1.52, "PBEsol": 1.14, "LDA": 1.29, "HSE06": 2.34}], "agreement": {"margin": 0.03, "all methods": {"on_each_member's_sign": {"agree": 2, "disagree": 0}, "on_each_pair's_order": {"agree": 0, "disagree": 1}}, "r²SCAN against r²SCAN+rVV10": {"on_each_member's_sign": {"agree": 2, "disagree": 0}, "on_each_pair's_order": {"agree": 1, "disagree": 0}, "mean_difference": 0.015, "mean_absolute_difference_as_percent_of_the_mean_size": 1.0, "mean_absolute_difference_in_changes_between_members_as_percent_of_their_mean_size": 16.7}, "PBEsol against r²SCAN+rVV10": {"on_each_member's_sign": {"agree": 2, "disagree": 0}, "on_each_pair's_order": {"agree": 1, "disagree": 0}, "mean_difference": -0.36, "mean_absolute_difference_as_percent_of_the_mean_size": 23.4, "mean_absolute_difference_in_changes_between_members_as_percent_of_their_mean_size": 33.3}, "LDA against r²SCAN+rVV10": {"on_each_member's_sign": {"agree": 2, "disagree": 0}, "on_each_pair's_order": {"agree": 0, "disagree": 1}, "mean_difference": -0.27, "mean_absolute_difference_as_percent_of_the_mean_size": 17.5, "mean_absolute_difference_in_changes_between_members_as_percent_of_their_mean_size": 166.7}, "HSE06 against r²SCAN+rVV10": {"on_each_member's_sign": {"agree": 2, "disagree": 0}, "on_each_pair's_order": {"agree": 0, "disagree": 0, "too_close_to_tell": 1}, "mean_difference": 0.805, "mean_absolute_difference_as_percent_of_the_mean_size": 52.3, "mean_absolute_difference_in_changes_between_members_as_percent_of_their_mean_size": 83.3}}}, {"quantity": "the barrier to uniform reversal by the layered hexagonal structure, in meV per formula unit", "methods_and_checks": ["DFT, from structures that the learned potential PET-MAD proposed. Each semilocal functional has its own relaxations, and any other method is a single point on those of r²SCAN+rVV10. A barrier is its top over the starting state, so it leaves out the larger climb from any lower structure on the way. Barriers have no measured values. The nearest checks against measurements follow, for r²SCAN+rVV10. The steepest slope of a uniform reversal's energy against its polarisation, in stress-free cells, against alloy films' coercive fields: 4.0 times as large on 9 values (mark 50%). This missed our marks. In clamped AlScN it's 6 times. Films switch by nuclei and moving walls. That slope's relative changes, against those of coercive fields: the changes are 39% off; 12 of 14 go the right way. This met our marks."], "members": [{"member": "Nb", "r²SCAN+rVV10": 211.9, "r²SCAN": 225.9, "PBEsol": 190.5, "LDA": 182.9, "HSE06": 230.4}, {"member": "Ta", "r²SCAN+rVV10": 215.6, "r²SCAN": 230.4, "PBEsol": 194.1, "LDA": 187.3, "HSE06": 232.9}], "agreement": {"margin": 2.0, "all methods": {"on_each_member's_sign": {"agree": 2, "disagree": 0}, "on_each_pair's_order": {"agree": 1, "disagree": 0}}, "r²SCAN against r²SCAN+rVV10": {"on_each_member's_sign": {"agree": 2, "disagree": 0}, "on_each_pair's_order": {"agree": 1, "disagree": 0}, "mean_difference": 14.4, "mean_absolute_difference_as_percent_of_the_mean_size": 6.7, "mean_absolute_difference_in_changes_between_members_as_percent_of_their_mean_size": 21.6}, "PBEsol against r²SCAN+rVV10": {"on_each_member's_sign": {"agree": 2, "disagree": 0}, "on_each_pair's_order": {"agree": 1, "disagree": 0}, "mean_difference": -21.5, "mean_absolute_difference_as_percent_of_the_mean_size": 10.0, "mean_absolute_difference_in_changes_between_members_as_percent_of_their_mean_size": 2.7}, "LDA against r²SCAN+rVV10": {"on_each_member's_sign": {"agree": 2, "disagree": 0}, "on_each_pair's_order": {"agree": 1, "disagree": 0}, "mean_difference": -28.6, "mean_absolute_difference_as_percent_of_the_mean_size": 13.4, "mean_absolute_difference_in_changes_between_members_as_percent_of_their_mean_size": 18.9}, "HSE06 against r²SCAN+rVV10": {"on_each_member's_sign": {"agree": 2, "disagree": 0}, "on_each_pair's_order": {"agree": 1, "disagree": 0}, "mean_difference": 17.9, "mean_absolute_difference_as_percent_of_the_mean_size": 8.4, "mean_absolute_difference_in_changes_between_members_as_percent_of_their_mean_size": 32.4}}}, {"quantity": "the barrier on the lowest free path found, in meV per formula unit", "methods_and_checks": ["DFT, from structures that the learned potential PET-MAD proposed. Each semilocal functional has its own relaxations, and any other method is a single point on those of r²SCAN+rVV10. A barrier is its top over the starting state, so it leaves out the larger climb from any lower structure on the way. On a free path the rows of atoms needn't reverse in step, so its barrier depends on the cell's size. The main method is r²SCAN+rVV10. The other methods have only the saddle that is highest in the main one. Barriers have no measured values. The nearest checks against measurements follow, for r²SCAN+rVV10. The steepest slope of a uniform reversal's energy against its polarisation, in stress-free cells, against alloy films' coercive fields: 4.0 times as large on 9 values (mark 50%). This missed our marks. In clamped AlScN it's 6 times. Films switch by nuclei and moving walls. That slope's relative changes, against those of coercive fields: the changes are 39% off; 12 of 14 go the right way. This met our marks."], "members": [{"member": "Nb", "r²SCAN+rVV10": 53.6, "r²SCAN": 49.6, "PBEsol": 49.9, "LDA": 52.8, "HSE06": 47.2}, {"member": "Ta", "r²SCAN+rVV10": 54.9, "r²SCAN": 52.2, "PBEsol": 52.5, "LDA": 54.9, "HSE06": 50.9}], "agreement": {"margin": 2.0, "all methods": {"on_each_member's_sign": {"agree": 2, "disagree": 0}, "on_each_pair's_order": {"agree": 0, "disagree": 0, "too_close_to_tell": 1}}, "r²SCAN against r²SCAN+rVV10": {"on_each_member's_sign": {"agree": 2, "disagree": 0}, "on_each_pair's_order": {"agree": 0, "disagree": 0, "too_close_to_tell": 1}, "mean_difference": -3.35, "mean_absolute_difference_as_percent_of_the_mean_size": 6.2, "mean_absolute_difference_in_changes_between_members_as_percent_of_their_mean_size": null}, "PBEsol against r²SCAN+rVV10": {"on_each_member's_sign": {"agree": 2, "disagree": 0}, "on_each_pair's_order": {"agree": 0, "disagree": 0, "too_close_to_tell": 1}, "mean_difference": -3.05, "mean_absolute_difference_as_percent_of_the_mean_size": 5.6, "mean_absolute_difference_in_changes_between_members_as_percent_of_their_mean_size": null}, "LDA against r²SCAN+rVV10": {"on_each_member's_sign": {"agree": 2, "disagree": 0}, "on_each_pair's_order": {"agree": 0, "disagree": 0, "too_close_to_tell": 1}, "mean_difference": -0.4, "mean_absolute_difference_as_percent_of_the_mean_size": 0.7, "mean_absolute_difference_in_changes_between_members_as_percent_of_their_mean_size": null}, "HSE06 against r²SCAN+rVV10": {"on_each_member's_sign": {"agree": 2, "disagree": 0}, "on_each_pair's_order": {"agree": 0, "disagree": 0, "too_close_to_tell": 1}, "mean_difference": -5.2, "mean_absolute_difference_as_percent_of_the_mean_size": 9.6, "mean_absolute_difference_in_changes_between_members_as_percent_of_their_mean_size": null}}}, {"quantity": "the polarisation that reverses by the layered hexagonal structure, in μC/cm²", "methods_and_checks": ["DFT, from structures that the learned potential PET-MAD proposed. Each semilocal functional has its own relaxations, and any other method is a single point on those of r²SCAN+rVV10. The nearest checks against measurements follow, for r²SCAN+rVV10. The polarisation, against the remanent one of AlScN, AlBN, AlYN, AlGdN, GaScN and ZnMgO films: 7% off on 15 values (mark 10%); the changes are 37% off; 6 of 6 go the right way. This met our marks."], "members": [{"member": "Nb", "r²SCAN+rVV10": 116.9, "r²SCAN": 116.3, "PBEsol": 116.5, "LDA": 118.6}, {"member": "Ta", "r²SCAN+rVV10": 117.3, "r²SCAN": 116.7, "PBEsol": 116.9, "LDA": 119.0}], "agreement": {"margin": 0.3, "all methods": {"on_each_member's_sign": {"agree": 2, "disagree": 0}, "on_each_pair's_order": {"agree": 1, "disagree": 0}}, "r²SCAN against r²SCAN+rVV10": {"on_each_member's_sign": {"agree": 2, "disagree": 0}, "on_each_pair's_order": {"agree": 1, "disagree": 0}, "mean_difference": -0.6, "mean_absolute_difference_as_percent_of_the_mean_size": 0.5, "mean_absolute_difference_in_changes_between_members_as_percent_of_their_mean_size": 0.0}, "PBEsol against r²SCAN+rVV10": {"on_each_member's_sign": {"agree": 2, "disagree": 0}, "on_each_pair's_order": {"agree": 1, "disagree": 0}, "mean_difference": -0.4, "mean_absolute_difference_as_percent_of_the_mean_size": 0.3, "mean_absolute_difference_in_changes_between_members_as_percent_of_their_mean_size": 0.0}, "LDA against r²SCAN+rVV10": {"on_each_member's_sign": {"agree": 2, "disagree": 0}, "on_each_pair's_order": {"agree": 1, "disagree": 0}, "mean_difference": 1.7, "mean_absolute_difference_as_percent_of_the_mean_size": 1.5, "mean_absolute_difference_in_changes_between_members_as_percent_of_their_mean_size": 0.0}}}]}